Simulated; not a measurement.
{"formula": "Sr2GaSnTe5", "space_group": "Cmc2_1", "property": "electric field gradients and quadrupole couplings", "method": {"name": "r²SCAN+rVV10", "program": "dft", "known_error": "In our tests on 74 crystals, 83 quadrupole couplings of various elements lay typically 10% from the measured ones, and within 25% four times in five, though small ones can be far off."}, "notes": ["The gradients are for atoms at rest. Vzz is the tensor's principal value of largest size. A coupling is the size of eQVzz/h, for the isotope's tabulated quadrupole moment Q (Stone, IAEA, INDC(NDS)-0833, 2021). A site's number counts its element's sites in the structure's order.", "Spin–orbit coupling is left out, which can move the gradients at and beside Sn and Te. In our tests it moved some heavy elements' by next to nothing, and Bi's in Bi₂Se₃ by over half."], "caution": "Some of these results are doubtful; see the notes after them.", "structure": {"cell": {"a": 4.325, "b": 20.32, "c": 13.414}, "sites": [["Sr", "4a", 0, 0.1103, 0], ["Sr", "4a", 0, 0.1216, 0.3711], ["Ga", "4a", 0, 0.4349, 0.236], ["Sn", "4a", 0, 0.219, 0.6528], ["Te", "4a", 0, 0.0462, 0.6235], ["Te", "4a", 0, 0.278, 0.9974], ["Te", "4a", 0, 0.3131, 0.3129], ["Te", "4a", 0, 0.359, 0.6822], ["Te", "4a", 0, 0.499, 0.4028]], "relaxed_in": "r²SCAN+rVV10", "starting_structure": "a calculated one from the Alexandria database"}, "values": {"sites": {"Sr1": {"Vzz_1e21_V_per_m2": 2.32, "asymmetry": 0.99, "isotope": "87Sr", "quadrupole_coupling_size_MHz": 17.1, "highest_NQR_line_MHz": 2.61}, "Sr2": {"Vzz_1e21_V_per_m2": -2.34, "asymmetry": 0.5, "isotope": "87Sr", "quadrupole_coupling_size_MHz": 17.3, "highest_NQR_line_MHz": 2.82}, "Ga": {"Vzz_1e21_V_per_m2": -2.55, "asymmetry": 0.82, "Vzz_axis": "towards a neighbouring Te", "isotope": "69Ga", "quadrupole_coupling_size_MHz": 10.6, "highest_NQR_line_MHz": 5.84}, "Sn": {"Vzz_1e21_V_per_m2": -3.57, "asymmetry": 0.57}, "Te1": {"Vzz_1e21_V_per_m2": -33.1, "asymmetry": 0.83}, "Te2": {"Vzz_1e21_V_per_m2": -29.7, "asymmetry": 0.3}, "Te3": {"Vzz_1e21_V_per_m2": -10.6, "asymmetry": 0.76}, "Te4": {"Vzz_1e21_V_per_m2": 34.4, "asymmetry": 0.31}, "Te5": {"Vzz_1e21_V_per_m2": 34.1, "asymmetry": 0.14}}}, "ground_state": {"method": "r²SCAN+rVV10", "program": "dft", "energy_above_hull_meV_per_atom": 38, "magnetic_order": "none"}, "notes_on_the_results": {"notes": ["By Löwdin's projections, Ga's p orbital along the axis of Vzz holds 0.64 electrons, and the two across it 0.63 each on average. These counts move charge from anions to cations, so they compare only between sites with like neighbours, and to about 0.03 electron. In our tests an imbalance of under 0.2 electron followed the gradient poorly.", "At Sr1, Sr2, Sn, Te1, Te2, Te3, Te4 and Te5, a coarser mesh of k-points may change the gradient by up to a quarter, or by 0.04 × 10²¹ V/m² where it is small.", "Where the asymmetry is near 1, Vzz's sign and axis say little."]}, "run_times": {"this_property": ["r²SCAN+rVV10 single point with electric field gradients, 2 runs (18 atoms): 76 s (160 k-points) and 90 s (432 k-points) on 16 vCPUs (Intel Xeon).", "r²SCAN+rVV10 single point (18 atoms, 160 k-points): 64 s on 16 vCPUs (Intel Xeon).", "Together these used 61 vCPU-minutes."]}}